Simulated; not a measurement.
{"formula": "Mn2CoB2", "space_group": "Cmmm", "property": "magnetic moments under pressure", "method": {"name": "r²SCAN, from cells of slightly less and more volume with the shape and atoms relaxed, at 0 K", "program": "dft", "known_error": "In our tests of r²SCAN on three strongly magnetic metals, the net moment's fall with pressure was within 12% of the measured one in two of them, but three times too small in YFe₂, and in 29 crystals whose d ln m/d ln V was 1 or more, another meta-GGA found no magnetic order in half, and typically differed by a factor of two in the rest."}, "notes": ["r²SCAN can give V, Cr or Mn moments that are too large, or that the real metal lacks, and may then make it far too soft. In one test, on ten metals in which a third or more of the atoms were of those elements and had at least 1 μB, three bulk moduli were 24 to 43% below the measured ones, and the rest within 18%.", "The remaining notes are on the crystal's structure and ground state.", "r²SCAN puts the magnetic metals Cr, Fe and Co too low in energy beside many of their compounds, so one that has been made can seem unstable, most of all where that element is among its competing phases.", "r²SCAN can give a metal moments that are too large, or that the real one lacks, and can choose the wrong order."], "values": {"log_moment_slope_with_log_volume": 0.76, "hydrostatic_bulk_modulus_GPa": 215}, "structure": {"cell": {"a": 2.936, "b": 10.556, "c": 2.962}, "sites": [["Mn", "4i", 0, 0.1372, 0], ["Co", "2c", 0.5, 0, 0.5], ["B", "4j", 0, 0.2957, 0.5]], "relaxed_in": "r²SCAN", "starting_structure": "a calculated one from the Open Quantum Materials Database"}, "ground_state": {"method": "r²SCAN", "program": "dft", "energy_above_hull_meV_per_atom": 39, "magnetic_order": "ferromagnetic"}, "notes_on_the_results": {"notes": ["With 2% less and more volume (steps of 0.02 in ln V), and the shape and atoms relaxed, in the same magnetic order, the pressure changes by +4.50 and −4.12 GPa, which is a bulk modulus of 215 GPa. Each 1% of volume changes a by 0.29%, b by 0.29% and c by 0.42%.", "The integral of the spin density's size, which is 1.61 μB per atom, changes by −1.53% when squeezed and by +1.50% when stretched, so d ln m/d ln V is 0.76. The net moment changes by −0.075 and +0.070 μB per formula unit."]}, "run_times": {"this_property": ["r²SCAN relaxation in a fixed cell, 6 runs (5 atoms, 1,944 k-points, spin-polarised): from 11 s (1 step) to 16 s (4 steps) on 16 vCPUs (AMD EPYC), summing to 89 s."]}}